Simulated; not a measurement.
{"formula": "Sb2Se3", "space_group": "C2/m", "property": "point defect", "of": {"defect": "Mg on Sb's site", "site": ["Sb", "4i", 0.3044, 0, 0.8632]}, "method": {"name": "DD-RSH-CAM supercell at one k-point, with the atoms held where r²SCAN+rVV10 left them after a search in PBEsol, and corrected for its size", "program": "VASP 6.6.1, with our DFT code for the band gap and the permittivities, and pydefect 0.10.1 for the correction", "known_error": "Four deep acceptors' levels were 0.4 to 1.2 eV deeper than measured."}, "notes": ["Only the nearest neighbours are listed, so longer bonds may be left out.", "A shallow level's depth isn't the hybrid's own, since the model takes its mass and permittivity from the study in r²SCAN.", "The remaining notes are on the crystal's structure and ground state.", "Without spin–orbit coupling, a narrow gap in r²SCAN+rVV10 of a compound of Sb, Te, Hg or Tl can be too wide as well as too narrow."], "caution": "Some of these results are doubtful; see the notes after them.", "structure": {"cell": {"a": 14.096, "b": 4, "c": 9.913, "beta": 96.68}, "sites": [["Sb", "4i", 0.1142, 0, 0.4524], ["Sb", "4i", 0.3044, 0, 0.8632], ["Se", "4i", 0.1245, 0, 0.9616], ["Se", "4i", 0.2761, 0, 0.3452], ["Se", "4i", 0.4689, 0, 0.7088]], "relaxed_in": "r²SCAN+rVV10", "starting_structure": "a guess, made by putting other elements into another crystal's structure, and relaxing or resizing it with learned potentials"}, "values": {"host_band_gap_eV": 0.73, "stable_charges": [0, -1], "transition_levels": [{"charges": "0/-1", "above_valence_band_eV": 0.0, "below_conduction_band_eV": 0.73, "kind": "shallow acceptor"}]}, "ground_state": {"method": "r²SCAN+rVV10", "program": "our DFT code", "energy_above_hull_meV_per_atom": 16, "magnetic_order": "none"}, "notes_on_the_results": {"notes": ["Charges from +1 to −1 were calculated, in a supercell of 50 atoms whose images lie 9.9 Å apart. There, at one mean-value k-point, away from Γ, VASP relaxed ten defect structures with PBEsol, and then, with r²SCAN+rVV10, the best at each charge that the defect held. A relaxation stops, often at its first step in the second functional, once it is predicted to gain under 4 meV more in the first or 8 meV in the second, and that gain is counted. One that runs out of steps may have up to 50 meV left. The size correction (after Kumagai and Oba) uses a static permittivity of 19 to 121 by axis. Of two sites it is on the one that is lowest at a charge of −1, by 0.39 eV in PBEsol. Its other charges were started only there, and on another site its levels may differ.", "VASP then ran DD-RSH-CAM on two of the defect's structures and on the perfect cell, with the atoms held. Those are the states that were stable in r²SCAN or might become so, and the hybrid hasn't tested any other charge. The valence-band top is the perfect cell's highest level, moved by r²SCAN's step from its k-point to the true top, and the gap of 0.7 eV is DD-RSH-CAM's by our DFT code. These values leave out spin–orbit coupling, which narrows the ground state's gap by 0.07 eV. DD-RSH-CAM's share of exact exchange falls from 100% at short range to 6% at long range, which is the inverse of the crystal's electronic permittivity, and is half way between at 0.4 Å.", "As the Fermi level rises through the gap, the defect's charge goes from 0 to −1. (0/−1) is shallow: no deeper state of its hole was found, and a hydrogen-like model with a calculated band mass of 0.4 free-electron masses binds it by under 0.01 eV. No positive state was found to be stable in the gap.", "Counting from the valence-band top, the study from r²SCAN+rVV10's energies, in HSE06's gap of 0.8 eV, has (0/−1) shallow, under 0.01 eV from the valence-band top by a hydrogen-like model.", "At a charge of −1, it has 6 Se at 2.68 to 2.85 Å, where Sb had 6 Se at 2.76 to 3.00 Å.", "In DD-RSH-CAM some of the charge is in a band at a charge of 0, so that state is left out.", "These further numbers aren't settled. A state at a charge of 0 isn't counted, since some of the charge is in a band. If it is counted, then by DD-RSH-CAM's own states, at 0 and −1, (0/−1) lies 0.05 eV inside the valence band. The energy of so spread a hole depends on the cell. At its one k-point, the perfect crystal's highest filled level lies 0.25 eV below the valence-band top, and the hole gains up to 0.10 eV by exchange with itself.", "The remaining notes are on the crystal's structure and ground state.", "The crystal lies 16 meV per atom above another structure of this formula, a measured one (COD 1537807) in space group Pnma, whose strongest bonds, judged by their lengths, form chains."]}, "run_times": {"this_property": ["Our DFT code, r²SCAN DFPT permittivity and Born charges with their ground state (10 atoms, 144 k-points, further k-points of its own for the field's response): 1.7 min on 16 vCPUs (AMD EPYC).", "Our DFT code, RPA@r²SCAN dielectric matrix at one q-point with its ground state (10 atoms, 3 k-points, 1,158 empty bands, 150 eV screening cutoff): 29 s on 16 vCPUs (AMD EPYC).", "Our DFT code, DD-RSH-CAM single point (10 atoms, 60 k-points): 1.8 min on 16 vCPUs (AMD EPYC).", "Our DFT code, DD-RSH-CAM's screened stand-in single point with band energies (10 atoms, 60 k-points, bands at 7 k-points): 3.9 min on 16 vCPUs (AMD EPYC).", "Our DFT code, r²SCAN single point, 2 runs (10 atoms): 9 s (40 k-points) and 14 s (144 k-points) on 4 vCPUs (AMD EPYC).", "Our DFT code, r²SCAN single point with band energies (10 atoms, 96 k-points, bands at 141 k-points): 16 s on 16 vCPUs (AMD EPYC).", "Our DFT code, r²SCAN single point with band energies, 4 runs (10 atoms): from 12 s (96 k-points, bands at 10 k-points) to 18 s (96 k-points, bands at 39 k-points) on 4 vCPUs (AMD EPYC), summing to 61 s.", "Our DFT code, HSE06 single point with band energies (10 atoms, 60 k-points, bands at 7 k-points): 3.3 min on 16 vCPUs (AMD EPYC).", "Our DFT code, r²SCAN DFPT Γ-point phonons, permittivity and Born charges with their ground state (10 atoms, 144 k-points, further k-points of its own for the field's response): 2.8 min on 16 vCPUs (AMD EPYC).", "pydefect, finite-size charge corrections, 10 runs: 2 to 3 s each on 4 vCPUs, summing to 22 s.", "Its runs, timed or not, include those on the perfect crystal, and the semilocal search for the defect's structures."]}}